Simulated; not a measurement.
{"formula": "Ce2HTe2F", "space_group": "P-6m2", "property": "band gap", "method": {"name": "HSE06, without phonons or spin–orbit coupling", "program": "dft", "known_error": "We have no test on such magnets, and in our tests on 44 magnetic insulators of 3d metals HSE06 missed the measured gap by 0.7 eV on average."}, "notes": ["The least direct gap is taken within one spin.", "Spin–orbit coupling, which is left out, may narrow this gap.", "In our tests on 257 tellurides, it took 0.2 eV off the gap in the median, and up to 0.6.", "HSE06 with spin–orbit coupling isn't set up here for magnets.", "The remaining notes are on the crystal's structure and ground state.", "r²SCAN leaves the 4f electron of trivalent Ce at the Fermi level, which can make an insulator a metal. A partly filled 4f shell has several states in r²SCAN, and a calculation can end in one that is up to 0.1 eV per atom above the lowest.", "The ground state's two gaps alone don't show whether spin–orbit coupling has inverted the bands.", "r²SCAN can choose the wrong magnetic order, or give one to a crystal that really has none."], "caution": "The crystal's structure or ground state is in some doubt; see the notes after the results.", "values": {"band_gap_eV": 2.11, "gap_type": "between opposite spins", "valence_top_at": "A", "conduction_bottom_at": "Γ", "least_direct_gap_eV": 2.28, "least_direct_gap_at": "Γ", "band_gap_with_spin_orbit_eV": null}, "structure": {"cell": {"a": 4.234, "c": 8.892}, "sites": [["Ce", "1a", 0, 0, 0], ["Ce", "1d", "1/3", "2/3", 0.5], ["H", "1b", 0, 0, 0.5], ["Te", "2i", "2/3", "1/3", 0.2559], ["F", "1c", "1/3", "2/3", 0]], "relaxed_in": "r²SCAN", "starting_structure": "a calculated one from the Open Quantum Materials Database"}, "ground_state": {"method": "r²SCAN", "program": "dft", "energy_above_hull_meV_per_atom": 14, "band_gap_eV": 0.38, "band_gap_with_spin_orbit_eV": 0.15, "magnetic_order": "ferromagnetic", "kind_of_order_is_decided_in_this_method": false}, "notes_on_the_results": {"notes": ["The valence top is in the minority spin, and the conduction bottom in the other.", "The remaining notes are on the crystal's structure and ground state.", "The magnetic order is undecided, since an order that lay near or below parallel spins in rougher runs has no final run on this structure.", "A distortion to a lower symmetry shifts atoms by up to 0.02 Å, which is averaged out in the structure that is given."]}, "run_times": {"this_property": ["HSE06 single point with band energies (6 atoms, 50 k-points, bands at 6 k-points, spin-polarised): 9.0 min on 16 vCPUs (Intel Xeon)."]}}